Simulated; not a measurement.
{"formula": "Ag6Au5In", "space_group": "Immm", "property": "plasma frequency and Fermi velocity", "method": {"name": "r²SCAN", "program": "The DFT code and BoltzTraP2 26.3.1", "known_error": "In our tests on 28 metals, its plasma frequencies missed the measured ones by 13% in the median and were mostly too high, most of all in the magnets Fe and FeSn, at 1.7 and 2.6 times the measured."}, "notes": ["BoltzTraP2 interpolated the bands from 3194 irreducible k-points. The sums over the Fermi surface are at 300 K, without spin–orbit coupling. The plasma frequency is Drude's, unscreened. All electrons are taken to have one mean free path λ, which isn't calculated. Correlations that make electrons heavier are left out."], "values": {"plasma_frequency_eV": 7.7, "rms_fermi_velocity_1e5_m_per_s": 12.4, "resistivity_times_mean_free_path_1e-16_ohm_m2": 10.5, "lowest_plasma_frequency_eV": 6.96, "highest_plasma_frequency_eV": 8.09, "resistivity_times_mean_free_path_along_best_axis_1e-16_ohm_m2": 9.71, "resistivity_times_mean_free_path_along_worst_axis_1e-16_ohm_m2": 12.6}, "structure": {"cell": {"a": 4.118, "b": 8.375, "c": 12.313}, "sites": [["Ag", "4g", 0, 0.2431, 0], ["Ag", "8l", 0, 0.2535, 0.3323], ["Au", "2b", 0, 0.5, 0.5], ["Au", "4i", 0, 0, 0.1684], ["Au", "4j", 0.5, 0, 0.3353], ["In", "2c", 0.5, 0.5, 0]], "relaxed_in": "r²SCAN", "starting_structure": "a calculated one from the Alexandria database"}, "ground_state": {"method": "r²SCAN", "program": "dft", "energy_above_hull_meV_per_atom": 12, "magnetic_order": "none"}, "notes_on_the_results": {"notes": ["The plasma frequency is 8.09 eV along c, 8.00 along a and 6.96 along b, with a root mean square of 7.70. On their own k-mesh, these sums have 0.26 states per eV and atom at the Fermi level.", "The resistivity times λ is 9.71 × 10⁻¹⁶ Ω m² along c, 9.76 along a and 12.6 along b, with a harmonic mean of 10.5."]}, "run_times": {"this_property": ["r²SCAN single point with band energies, 14 runs (12 atoms, 288 k-points): from 10 s (bands at 76 k-points) to 58 s (bands at 320 k-points) on 16 vCPUs, summing to 8.0 min.", "BoltzTraP2, band interpolation and Boltzmann transport, 4 runs (12 atoms, 7 bands): from 18 s (76 irreducible k-points) to 24 s (1,151 irreducible k-points) on 4 vCPUs (AMD EPYC), summing to 83 s.", "BoltzTraP2, band interpolation and Boltzmann transport (12 atoms, 7 bands, 3,194 irreducible k-points): 53 s on 32 vCPUs (Intel Xeon).", "Together these used 2.7 vCPU-hours."]}}